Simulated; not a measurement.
{"formula": "Nb5Ru6Al", "space_group": "Immm", "property": "orbital make-up of the electronic states", "method": {"name": "r²SCAN, with Löwdin's projections of the states", "program": "our DFT code", "known_error": "In our tests on 61 crystals, our DFT code and VASP agreed within 0.05 eV on a centre and 1 point on a share nine times in ten, but another choice of orbitals often changes a share by 10 to 60% of itself, and typically moves a centre by 0.1 eV, or by 0.3 for an early metal's d and 0.7 for a metal's p."}, "notes": ["Our DFT code projects the states on free atoms' orbitals, made orthogonal by Löwdin's method, and our own script averages over energy, so counts and shares are approximate.", "A shell's centre is the mean energy of the middle 80% of its filled states, over all its element's atoms, and its marks are the means around their 10% and 90% points. Its count includes its share of the bonds, so a formally empty shell has one too.", "Energies are from the Fermi level, and states are counted down to −12 eV, or −17 for Nb 4d and Al 3p. A shell may have gaps between its marks, so its centre is a mean and needn't be a level. Weight in a distant band can pull a mark far out, and the centre too.", "Densities of states are of both spins, and are converged to about 5%, except beside narrow peaks and in dips. Those at the Fermi level are averaged over about 0.1 eV, so beside a steep edge they take in its tail.", "The rest of the states lies in shells that aren't named, such as most elements' outer s, or in no orbital, as between the atoms. Most metals' empty p shells aren't projected on, so their neighbours' counts and shares take in part of that weight."], "structure": {"cell": {"a": 4.412, "b": 6.122, "c": 13.652}, "sites": [["Nb", "2a", 0, 0, 0], ["Nb", "4i", 0, 0, 0.3343], ["Nb", "4j", 0.5, 0, 0.1724], ["Ru", "4h", 0, 0.2498, 0.5], ["Ru", "8l", 0, 0.2514, 0.1567], ["Al", "2d", 0.5, 0, 0.5]], "relaxed_in": "r²SCAN", "starting_structure": "a calculated one from the Alexandria database"}, "values": {"filled_shells": {"Nb 4d": {"electrons_per_atom": 4.0, "centre_eV": -3.32, "lower_mark_eV": -5.3, "upper_mark_eV": -0.7}, "Ru 4d": {"electrons_per_atom": 7.3, "centre_eV": -3.27, "lower_mark_eV": -5.1, "upper_mark_eV": -1.4}, "Al 3p": {"electrons_per_atom": 2.2, "centre_eV": -3.97, "lower_mark_eV": -5.8, "upper_mark_eV": -1.2}}, "states_at_the_fermi_level_per_eV_per_atom": 0.76, "mean_states_per_eV_per_atom_in_ranges_from_the_fermi_level": {"−1.5 to 0 eV": 0.52, "−0.3 to 0 eV": 0.65, "0 to 0.3 eV": 0.83, "0 to 1.5 eV": 1.17}, "shares_at_the_fermi_level_percent": {"Nb 4d": 51, "Ru 4d": 41, "Al 3p": 2, "the rest": 7}, "states_at_the_fermi_level_per_eV_per_atom_of_its_element": {"Nb 4d": 0.92, "Ru 4d": 0.61, "Al 3p": 0.17}}, "ground_state": {"method": "r²SCAN", "program": "our DFT code", "energy_above_hull_meV_per_atom": 65, "magnetic_order": "none"}, "notes_on_the_results": {"notes": ["Within 1.5 eV of the Fermi level the density of states, per eV and atom and averaged over about 0.1 eV, is highest (1.40) at +0.85 eV. Within 1.5 eV of the Fermi level it is lowest (0.32) at −0.70 eV."]}, "run_times": {"this_property": ["Our DFT code, r²SCAN single point with density of states (12 atoms, 9×9×9 k-mesh, 16×16×16 k-mesh for the density of states): 47 s on 16 vCPUs (AMD EPYC)."]}}